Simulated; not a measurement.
{"formula": "CdS2", "space_group": "Pa-3", "property": "point defect", "of": {"defect": "P on S's site"}, "method": {"name": "HSE06 supercell at one k-point, with the atoms held where r²SCAN left them after a search in PBEsol, and corrected for its size", "program": "VASP 6.6.1, with our DFT code for the band gap and the permittivities, and pydefect 0.10.1 for the correction"}, "notes": ["Charges from +1 to −1 were calculated, in a supercell of 48 atoms whose images lie 11.0 Å apart. There, at one mean-value k-point, away from Γ, VASP relaxed ten defect structures with PBEsol, and then, with r²SCAN, the best at each charge that the defect held. A relaxation stops, often at its first step in the second functional, once it is predicted to gain under 4 meV more in the first or 8 meV in the second, and that gain is counted. One that runs out of steps may have up to 50 meV left. The size correction (after Kumagai and Oba) uses a static permittivity of 13.0.", "Only the nearest neighbours are listed, so longer bonds may be left out.", "The remaining notes are on the crystal's structure and ground state.", "The gap in r²SCAN is typically 20 to 30% too narrow, by our tests."], "caution": "Some of these results are doubtful; see the notes after them.", "values": {"host_band_gap_eV": 2.2, "stable_charges": [0, -1], "transition_levels": [{"charges": "0/-1", "above_valence_band_eV": null, "below_conduction_band_eV": null}]}, "structure": {"cell": {"a": 6.346}, "sites": [["Cd", "4a", 0, 0, 0], ["S", "8c", 0.4054, 0.4054, 0.4054]], "relaxed_in": "r²SCAN", "starting_structure": "a calculated one from the Materials Project"}, "ground_state": {"method": "r²SCAN", "program": "our DFT code", "energy_above_hull_meV_per_atom": 51, "magnetic_order": "none"}, "notes_on_the_results": {"notes": ["VASP then ran HSE06 on two of the defect's structures and on the perfect cell, with the atoms held. Those are the states that were stable in r²SCAN or might become so, and the hybrid hasn't tested any other charge. The valence-band top is the perfect cell's highest level, moved by r²SCAN's step from its k-point to the true top, and the gap of 2.2 eV is HSE06's by our DFT code.", "A carrier is widely spread in the hybrid. In so small a cell its exchange with itself and the size correction then make its level too deep, so that isn't settled. In our tests such acceptors came out 0.15 to 0.35 eV deeper than measured.", "As the Fermi level rises through the gap, the defect's charge goes from 0 to −1. (0/−1) isn't settled, and came out 0.45 eV above the valence-band top and 1.75 eV below the conduction-band bottom. No positive state was found to be stable in the gap.", "Counting from the valence-band top, the study from r²SCAN's energies, in the same gap, has (0/−1) not settled.", "At a charge of −1, it has 1 S at 2.13 Å and 3 Cd at 2.56 Å, where S had 1 S at 2.08 Å and 3 Cd at 2.71 Å. At a charge of 0, with one unpaired electron, it has 1 S at 2.11 Å and 1 Cd at 2.57 Å, where S had 1 S at 2.08 Å and 1 Cd at 2.71 Å.", "At a charge of 0 a carrier has a wide orbital, which in so small a cell gains up to 0.13 eV too much by exchange with itself, so it may be bound that much less. At a charge of 0 the structure wasn't relaxed in the hybrid, and may spread the hole too far in so polar a crystal, so its level may be deeper."], "on_the_method": {"known_error": "Only two deep acceptors' levels were checked, which were 0.06 and 0.13 eV deeper than measured."}}, "run_times": {"this_property": ["Our DFT code, r²SCAN single point (12 atoms, 54 k-points): 6 s on 4 vCPUs (Intel Xeon).", "Our DFT code, HSE06 single point with band energies (12 atoms, 54 k-points, bands at 2 k-points): 40 s on 16 vCPUs (AMD EPYC).", "Our DFT code, r²SCAN single point with band energies (12 atoms, 5×5×5 k-mesh, bands at 4 k-points): 6 s on 4 vCPUs (AMD EPYC).", "Our DFT code, r²SCAN DFPT Γ-point phonons, permittivity and Born charges with their ground state (12 atoms, 54 k-points, further k-points of its own for the field's response): 17 s on 16 vCPUs (AMD EPYC).", "pydefect, finite-size charge corrections, 10 runs: 2 to 3 s each on 4 vCPUs (AMD EPYC), summing to 29 s.", "Its runs, timed or not, include those on the perfect crystal, and the semilocal search for the defect's structures."]}}